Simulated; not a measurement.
{"formula": "GeSi3O8", "space_group": "P3_221", "property": "band gap", "method": {"name": "HSE06, without phonons or spin–orbit coupling, but for the values that name the coupling", "program": "dft"}, "structure": {"cell": {"a": 9.877, "c": 5.465}, "sites": [["Ge", "3a", 0.2359, 0, "2/3"], ["Si", "3a", 0.7296, 0, "2/3"], ["Si", "6c", 0.232, 0.5026, 0.6811], ["O", "6c", 0.0582, 0.8527, 0.5585], ["O", "6c", 0.0658, 0.3701, 0.5717], ["O", "6c", 0.1408, 0.7072, 0.2306], ["O", "6c", 0.2095, 0.6407, 0.7957]], "relaxed_in": "r²SCAN", "starting_structure": "an ordered model of a disordered alloy, made by putting other elements into a structure from the Materials Project or the Crystallography Open Database and relaxing it with the learned potential PET-OMat"}, "values": {"band_gap_eV": 6.97, "gap_type": "indirect", "valence_top_at": "K", "conduction_bottom_at": "Γ", "least_direct_gap_eV": 7.03, "least_direct_gap_at": "Γ", "band_gap_with_spin_orbit_eV": 6.97}, "ground_state": {"method": "r²SCAN", "program": "dft", "energy_above_hull_meV_per_atom": 22, "band_gap_eV": 5.74, "magnetic_order": "none"}, "notes_on_the_results": {"notes": ["Spin–orbit coupling doesn't change the gap in r²SCAN on this structure, and so is taken not to change HSE06's."], "on_the_method": {"known_error": "In our tests on 19 crystals other than halides to which it gave over 6 eV, HSE06 missed the measured gap, mostly an edge of absorption, by 0.65 eV on average, and was usually too narrow."}}, "run_times": {"this_property": ["HSE06 single point with band energies (36 atoms, 16 k-points, bands at 2 k-points): 54 s on 16 vCPUs (AMD EPYC).", "r²SCAN+SOC single point with band energies (36 atoms, 36 k-points, with a search for the band edges over many further k-points): 91 s on 16 vCPUs (AMD EPYC).", "Together these used 39 vCPU-minutes.", "Of these, the runs added for a study of the band edges with spin–orbit coupling (methods run: r²SCAN+SOC) used 24 vCPU-minutes.", "A calculation may also rest on runs that weren't added for it."]}}